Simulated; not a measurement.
{"formula": "Rb2Zn2AsP", "space_group": "P-6m2", "property": "effective masses", "method": {"name": "r²SCAN+rVV10 without spin–orbit coupling or phonons, as the bare bands' conductivity masses, averaged over each edge's carriers at 300 K", "program": "The DFT code and BoltzTraP2 26.3.1", "known_error": "In our tests against HSE06 with spin–orbit coupling, r²SCAN's mean masses were 8% off for the electrons of 12 semiconductors and 13% off for the holes of nine, which were mostly too light."}, "notes": ["A carrier's mass is the harmonic mean over directions.", "The distance to the next band is the least at one k-point, among the states within 0.1 eV of the edge.", "Spin–orbit coupling splits a degenerate valence top, and can make the holes' density-of-states mass lighter.", "Values are capped at 50 mₑ. A heavier mass is only rough, and the interpolation's noise can make it far too light."], "caution": "The crystal's structure or ground state is in some doubt; see the notes after the results.", "values": {"electron_mass_mₑ": 0.15, "electron_masses_by_direction_mₑ": {"in the ab plane": 0.12, "along c": 0.27}, "electron_density_of_states_mass_mₑ": 0.15, "effective_density_of_conduction_states_at_300_K_per_cm3": 1.4e+18, "conduction_bottom_at": "Γ", "distance_to_the_next_conduction_band_eV": 0.72, "hole_mass_mₑ": 0.44, "hole_masses_by_direction_mₑ": {"in the ab plane": 0.29, "along c": "over 50"}, "hole_density_of_states_mass_mₑ": 1.5, "effective_density_of_valence_states_at_300_K_per_cm3": 4.8e+19, "valence_top_at": "Γ", "distance_to_the_next_valence_band_eV": 0.0}, "structure": {"cell": {"a": 4.144, "c": 10.777}, "sites": [["Rb", "2g", 0, 0, 0.2472], ["Zn", "1c", "1/3", "2/3", 0], ["Zn", "1f", "2/3", "1/3", 0.5], ["As", "1d", "1/3", "2/3", 0.5], ["P", "1e", "2/3", "1/3", 0]], "relaxed_in": "r²SCAN+rVV10", "starting_structure": "a calculated one from the Open Quantum Materials Database"}, "ground_state": {"method": "r²SCAN+rVV10", "program": "dft", "energy_above_hull_meV_per_atom": 7, "magnetic_order": "none"}, "notes_on_the_results": {"notes": ["Holes, whose edge lies at Γ: 0.29 mₑ in the ab plane and 180 along c, with a harmonic mean of 0.44. Their density-of-states mass, with all bands and valleys, is 1.54 mₑ. Two bands meet at the edge, to within 5 meV.", "The remaining notes are on the crystal's structure and ground state.", "At its size, the gap in r²SCAN+rVV10 is typically 20 to 40% too narrow, by our tests, and can be under half the real one."]}, "run_times": {"this_property": ["r²SCAN+rVV10 single point with band energies, 4 runs (6 atoms, 192 k-points): from 15 s (bands at 91 k-points) to 35 s (bands at 95 k-points) on 4 vCPUs (Intel Xeon), summing to 92 s.", "r²SCAN+rVV10 single point with band energies, 2 runs (6 atoms, 192 k-points, bands at 320 k-points): 6 to 10 s each on 16 vCPUs.", "BoltzTraP2, band interpolation and Boltzmann transport (6 atoms, 5 bands, 280 irreducible k-points): 18 s on 4 vCPUs (AMD EPYC).", "Together these used 12 vCPU-minutes."]}}